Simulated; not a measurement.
{"formula": "NiAs2", "space_group": "Pbca", "property": "electric field gradients and quadrupole couplings", "method": {"name": "r²SCAN", "program": "our DFT code", "known_error": "In our tests on 74 crystals, 83 quadrupole couplings of various elements lay typically 10% from the measured ones, and within 25% four times in five, though small ones can be far off."}, "notes": ["The gradients are for atoms at rest. Vzz is the tensor's principal value of largest size. A coupling is the size of eQVzz/h, for the isotope's tabulated quadrupole moment Q (Stone, IAEA, INDC(NDS)-0833, 2021). A site's number counts its element's sites in the structure's order.", "The gradient at Ni is less sure than the known error says. In our repeats of gradients over 0.3 × 10²¹ V/m² that passed our other checks, our DFT code's and VASP's sizes differed by over a quarter at 17 of 48 sites of Ni and 12 of 44 of Ir, against 4% of all others."], "caution": "Some of these results are doubtful; see the notes after them.", "structure": {"cell": {"a": 5.758, "b": 5.837, "c": 11.443}, "sites": [["Ni", "8c", 0.0036, 0.1755, 0.1285], ["As", "8c", 0.1197, 0.5554, 0.181], ["As", "8c", 0.1342, 0.1892, 0.9311]], "relaxed_in": "r²SCAN", "starting_structure": "a calculated one from the Materials Project"}, "values": {"sites": {"Ni": {"Vzz_1e21_V_per_m2": -1.73, "asymmetry": 0.67, "isotope": "61Ni", "quadrupole_coupling_size_MHz": 6.78, "highest_NQR_line_MHz": 3.64}, "As1": {"Vzz_1e21_V_per_m2": 8.09, "asymmetry": 0.25, "Vzz_axis": "at 82° to its shortest bond (to Ni)", "isotope": "75As", "quadrupole_coupling_size_MHz": 60.8, "highest_NQR_line_MHz": 30.7}, "As2": {"Vzz_1e21_V_per_m2": 7.85, "asymmetry": 0.28, "Vzz_axis": "at 62° to its shortest bond (to Ni)", "isotope": "75As", "quadrupole_coupling_size_MHz": 59.0, "highest_NQR_line_MHz": 29.9}}}, "ground_state": {"method": "r²SCAN", "program": "our DFT code", "energy_above_hull_meV_per_atom": 0, "magnetic_order": "none"}, "notes_on_the_results": {"notes": ["By Löwdin's projections, As1's p orbital along the axis of Vzz holds 1.03 electrons, and the two across it 1.22 each on average; As2's p orbital along the axis of Vzz holds 1.03 electrons, and the two across it 1.21 each on average. These counts move charge from anions to cations, so they compare only between sites with like neighbours, and to about 0.03 electron. In our tests an imbalance of under 0.2 electron followed the gradient poorly.", "At Ni, a coarser mesh of k-points may change the gradient by up to a quarter, or by 0.04 × 10²¹ V/m² where it is small."]}, "run_times": {"this_property": ["Our DFT code, r²SCAN single point with electric field gradients, 2 runs (24 atoms): 26 s (216 k-points) and 56 s (486 k-points) on 16 vCPUs (AMD EPYC).", "Our DFT code, r²SCAN single point (24 atoms, 216 k-points): 49 s on 16 vCPUs (AMD EPYC).", "Together these used 35 vCPU-minutes."]}}